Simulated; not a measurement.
{"formula": "C15H14N2O3", "space_group": "C2/c", "property": "relaxed structure and formation energy", "method": {"name": "r²SCAN+rVV10", "program": "dft", "known_error": "On molecular and organic crystals with hydrogen in our tests, none with a Hubbard U, it put 14 formation energies 0.1 eV per atom below their measured enthalpies, and made volumes 5% too small, on average. Its competing phases and elements may have used any of our builds. Put on one zero, their energies agreed within 0.13 meV per atom in nine of ten, but about one magnetic run in fifty ended in another state."}, "notes": ["The hull is built from a list of measured and predicted phases of these elements, in the same method. Most of those were relaxed by a learned potential and then loosely by DFT, which in a few left the potential's cell as it was.", "The formation energy leaves out zero-point energy, which matters with so much hydrogen.", "The cohesive energy is relative to free atoms, and not to free molecules.", "An organic compound can lie far above the hull and still keep, since its bonds change only over high barriers.", "The groups are judged by their atoms' distances, and leave out bonds to metals.", "A label such as C1 counts that element's sites, in the structure's order.", "The formation energy is relative to graphite, H₂ molecules, O₂ molecules and N₂ molecules.", "Our list of phases has no other structure of this formula, so none was compared.", "In a crystal of molecules, the gap in r²SCAN+rVV10 was typically 35 to 45% narrower than by G₀W₀ in our tests."], "values": {"formation_energy_eV_per_atom": -0.167, "energy_above_hull_meV_per_atom": 224, "cohesive_energy_eV_per_atom": 5.06, "band_gap_eV": 2.91, "gap_is_direct": true, "least_direct_gap_eV": 2.91, "density_g_per_cm3": 1.41, "volume_Å3_per_atom": 9.34, "magnetic_order": "none", "covalent_groups_of_non_metals_per_formula_unit": {"C15H14N2O3": 1}, "dimensions_of_bonding": 0, "is_polar": false, "nearest_neighbours_Å": {"C–H": 1.08, "C–O": 1.21, "C–C": 1.33, "C–N": 1.4}, "neighbours": {"C1": "1 O at 1.21 Å and 2 N at 1.40 Å", "C2 and C4": "1 H at 1.08 Å and 2 C at 1.38 to 1.40 Å (C–C–C 117 to 121°)", "C3": "2 C at 1.38 and 1.40 Å and 1 N at 1.41 Å", "C5": "1 O at 1.22 Å, 1 N at 1.41 Å and 1 C at 1.49 Å", "C6": "3 C (1 at 1.33, 1 at 1.49 and 1 at 1.50 Å)", "C7": "2 H at 1.08 Å (117° apart) and 1 C at 1.33 Å", "C8": "3 H at 1.09 Å and 1 C at 1.50 Å", "H1, H2, H3, H4, H5, H6 and H7": "1 C at 1.08 to 1.09 Å", "O1 and O2": "1 C at 1.21 to 1.22 Å", "N": "3 C (1 at 1.40 and 2 at 1.41 Å)"}, "lowest_mixture_of_other_formulas": [{"formula": "C", "share_of_atoms": 0.426}, {"formula": "NH3·H2O", "space_group": "Pbca", "share_of_atoms": 0.412, "formation_energy_eV_per_atom": -0.675}, {"formula": "H2O", "space_group": "R-3", "share_of_atoms": 0.088, "formation_energy_eV_per_atom": -1.067, "structure_is_from": "the Materials Project"}, {"formula": "CH4", "space_group": "I-43m", "share_of_atoms": 0.073, "formation_energy_eV_per_atom": -0.258, "structure_is_from": "the Materials Project"}], "energy_above_that_mixture_meV_per_atom": 224}, "structure": {"cell": {"a": 15.918, "b": 8.754, "c": 9.348, "beta": 102.86}, "sites": [["C", "4e", 0, 0.1263, 0.25], ["C", "8f", 0.0288, 0.3944, 0.7039], ["C", "8f", 0.0305, 0.1232, 0.7064], ["C", "8f", 0.0599, 0.2582, 0.6579], ["C", "8f", 0.1145, 0.0801, 0.1118], ["C", "8f", 0.1581, 0.229, 0.1543], ["C", "8f", 0.1721, 0.3165, 0.045], ["C", "8f", 0.1913, 0.2664, 0.3134], ["H", "8f", 0.0501, 0.5023, 0.6679], ["H", "8f", 0.105, 0.2572, 0.587], ["H", "8f", 0.1394, 0.2987, 0.3662], ["H", "8f", 0.1482, 0.2846, 0.9316], ["H", "8f", 0.2075, 0.4229, 0.0669], ["H", "8f", 0.224, 0.1685, 0.3738], ["H", "8f", 0.2368, 0.3611, 0.3242], ["O", "4e", 0, 0.2641, 0.25], ["O", "8f", 0.1337, -0.0039, 0.0203], ["N", "8f", 0.0521, 0.03, 0.187]], "relaxed_in": "r²SCAN+rVV10", "before_relaxation": {"source": "a measured one from the Crystallography Open Database", "space_group": "C2/c", "cell": {"a": 16.636, "b": 8.863, "c": 9.622, "beta": 102.77}, "sites": [["C", "4e", 0, 0.1426, 0.25], ["C", "8f", 0.0299, 0.3707, 0.7102], ["C", "8f", 0.0306, 0.1045, 0.7118], ["C", "8f", 0.0615, 0.2372, 0.6699], ["C", "8f", 0.1143, 0.0955, 0.1257], ["C", "8f", 0.1556, 0.2428, 0.1677], ["C", "8f", 0.1689, 0.3351, 0.067], ["C", "8f", 0.1874, 0.2681, 0.3209], ["H", "8f", 0.0492, 0.4622, 0.6833], ["H", "8f", 0.1019, 0.237, 0.6168], ["H", "8f", 0.1423, 0.2883, 0.3655], ["H", "8f", 0.1471, 0.313, 0.9716], ["H", "8f", 0.2001, 0.4221, 0.0916], ["H", "8f", 0.2164, 0.1799, 0.3629], ["H", "8f", 0.2243, 0.3528, 0.3345], ["O", "4e", 0, 0.2778, 0.25], ["O", "8f", 0.1347, 0.0144, 0.0394], ["N", "8f", 0.0518, 0.0478, 0.1936]]}}, "measured": ["Measured at 298 K: a = 16.636 Å, b = 8.863 Å, c = 9.622 Å and β = 102.77° (Haridharan and Ramkumar, Acta Crystallographica E, 2013; COD 2237787). The relaxed volume is 8.2% smaller. In the measured cell, the relaxed fractional coordinates put every atom but H within 0.29 Å of its measured place, and every H within 0.47 Å. A measured place of H is often rough, above all where it was found with X-rays, which hardly see H and put it too near the atom that it is bonded to."], "notes_on_the_results": {"notes": ["DFT reaches this structure both by itself and after a learned potential has taken the relaxation's first steps. No distortion of lower symmetry was looked for, except any that an order of spins or orbitals brings, so the crystal may be unstable against one.", "Its volume ends 8% smaller than in the measured structure from which it began. The calculation leaves out thermal and zero-point expansion.", "The strongest bonds, judged by their lengths, form separate C₁₅H₁₄O₃N₂ groups, and the shortest contact between those is H–H at 2.28 Å. Between atoms other than H it is C–C at 3.03 Å.", "No moments survive from a start with parallel spins.", "The band gap is direct, at Γ. The valence bands are as high at the zone-boundary point k = (1, 0, 0), to within 0.01 eV. Here k is in the reciprocal axes of the conventional cell."]}, "run_times": {"relaxation_and_ground_state": ["The learned potential PET-MAD, first guess at the structure, which DFT may not use (68 atoms): 46 s on 4 vCPUs (AMD EPYC).", "r²SCAN+rVV10 single point, 2 runs (68 atoms, 18 k-points, spin-polarised): 9 to 23 s each on 16 vCPUs.", "r²SCAN+rVV10 relaxation, 4 runs (68 atoms): from 22 s (72 k-points, 2 steps) to 32 s (18 k-points, 14 steps) on 16 vCPUs, summing to 1.8 min.", "r²SCAN+rVV10 single point with band energies, 2 runs (68 atoms, 18 k-points): 12 s (bands at 22 k-points) and 14 s (bands at 60 k-points) on 16 vCPUs.", "Together these used 47 vCPU-minutes."]}}